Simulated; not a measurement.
{"formula": "ZrN", "space_group": "Fm-3m", "property": "the elastic constants, and the bulk, shear and Young's moduli", "method": {"name": "small strains, starting from the crystal as relaxed in r²SCAN+D4", "program": "our DFT code", "run_in": "r²SCAN+D4", "as_run": ["Our DFT code strained the relaxed crystal, in r²SCAN+D4."], "in_general": "The cell is strained slightly along each independent direction, its atoms are relaxed, and the elastic constants are read from the stresses, in the ground state's own method and magnetic order. The moduli are Hill's means for a dense polycrystal at 0 K. They say how a perfect crystal gives at first, and nothing of when it yields or breaks. Our DFT code, VASP or ABINIT gives the forces and stresses, and our own scripts fit the constants to them. Outside our DFT code they also relax the atoms, and they correct VASP's stress for its cutoff."}, "notes": ["Our DFT code strained the relaxed crystal, in r²SCAN+D4."], "values": {"bulk_modulus_in_GPa": 267, "shear_modulus_in_GPa": 160, "Young's_modulus_in_GPa": 399}, "structure": {"cell": {"a": 4.576}, "sites": [["Zr", "4a", 0, 0, 0], ["N", "4b", 0.5, 0.5, 0.5]], "relaxed_in": "r²SCAN+D4", "starting_structure": "a measured one from the Crystallography Open Database"}, "notes_on_the_results": {"notes": ["Elastic constants in GPa (atoms relaxed under strains of about 2%): C₁₁ = 565, C₁₂ = 118, C₄₄ = 127.", "A polycrystal, by Hill's mean: bulk modulus 267 GPa, shear modulus 160 GPa, Young's modulus 399 GPa, Poisson's ratio 0.25.", "A scan of these strained cells with the program dftd4 found no sharp step in D4."]}, "run_times": {"this_calculation": ["Our DFT code, r²SCAN+D4 relaxation in a fixed cell for the elastic constants, 2 runs (2 atoms, 25×25×25 k-mesh, 1 step): 5 s each on 16 vCPUs (AMD EPYC).", "Our DFT code, r²SCAN+D4 relaxation in a fixed cell for the elastic constants (2 atoms, 25×25×25 k-mesh, 1 step): 6 s on 4 vCPUs (Intel Xeon).", "dftd4, D4 dispersion coefficients under strain (2 atoms): 1 s on 4 vCPUs (AMD EPYC).", "Together these used 3.1 vCPU-minutes."]}}